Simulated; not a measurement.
{"formula": "Ba2MgGe2O7", "space_group": "P-42_1m", "property": "relaxed structure and formation energy", "method": {"name": "r²SCAN", "program": "dft", "known_error": "On oxides and halides in our tests, it missed measured formation enthalpies by 0.07 eV per atom and volumes by 1% on average. Its competing phases and elements may have used one too. Put on one zero, their energies agreed within 0.13 meV per atom in nine of ten, but about one magnetic run in fifty ended in another state."}, "notes": ["A learned potential took the relaxation's first steps, and DFT finished it. No distortion of lower symmetry was looked for, except any that an order of spins or orbitals brings, so the crystal may be unstable against one.", "The hull is built from a list of measured and predicted phases of these elements, in the same method. Most of those were relaxed by a learned potential and then loosely by DFT, which in a few left the potential's cell as it was.", "A label such as O1 counts that element's sites, in the structure's order.", "The formation energy is relative to bcc Ba, hcp Mg, diamond Ge and O₂ molecules.", "Our list of phases has no other structure of this formula, so none was compared.", "The gap in r²SCAN is typically 20 to 30% too narrow, by our tests."], "values": {"formation_energy_eV_per_atom": -2.601, "energy_above_hull_meV_per_atom": 0, "cohesive_energy_eV_per_atom": 5.39, "band_gap_eV": 4.41, "gap_is_direct": false, "least_direct_gap_eV": 4.53, "density_g_per_cm3": 4.72, "volume_Å3_per_atom": 16.3, "magnetic_order": "none", "dimensions_of_bonding": 3, "is_polar": false, "nearest_neighbours_Å": {"Ge–O": 1.73, "Mg–O": 1.97, "Ba–O": 2.68}, "neighbours": {"Ba": "8 O at 2.68 to 3.01 Å", "Mg": "4 O at 1.97 Å [MgO₄ tetrahedron, angles 106 to 117°]", "Ge": "4 O (1 at 1.73, 2 at 1.76 and 1 at 1.80 Å) [GeO₄ tetrahedron, angles 101 to 117°]", "O1": "2 Ge at 1.80 Å (137° apart) and 2 Ba at 2.75 Å", "O2": "1 Ge at 1.73 Å and 3 Ba (1 at 2.68 and 2 at 2.84 Å)", "O3": "1 Ge at 1.76 Å, 1 Mg at 1.97 Å and 2 Ba at 2.74 and 3.01 Å"}, "shortest_distances_of_other_pairs_Å": {"Mg–Ge": 3.24, "Ge–Ge": 3.35, "Ba–Ge": 3.39, "Ba–Ba": 3.92}, "lowest_mixture_of_other_formulas": [{"formula": "BaGeO3", "space_group": "C2/c", "share_of_atoms": 0.417, "formation_energy_eV_per_atom": -2.502, "structure_is_from": "OQMD"}, {"formula": "Ba2GeO4", "space_group": "P2_1/c", "share_of_atoms": 0.292, "formation_energy_eV_per_atom": -2.717, "structure_is_from": "the Materials Project"}, {"formula": "Mg2GeO4", "space_group": "Fd-3m", "share_of_atoms": 0.292, "formation_energy_eV_per_atom": -2.568, "structure_is_from": "the Materials Project"}], "energy_above_that_mixture_meV_per_atom": -17}, "structure": {"cell": {"a": 8.388, "c": 5.562}, "sites": [["Ba", "4e", 0.1651, 0.6651, 0.4911], ["Mg", "2a", 0, 0, 0], ["Ge", "4e", 0.3589, 0.8589, 0.0421], ["O", "2c", 0, 0.5, 0.8394], ["O", "4e", 0.3612, 0.8612, 0.7315], ["O", "8f", 0.0792, 0.1829, 0.8142]], "relaxed_in": "r²SCAN", "before_relaxation": {"source": "a calculated one from the Materials Project", "space_group": "P-42_1m", "cell": {"a": 8.408, "c": 5.584}, "sites": [["Ba", "4e", 0.1647, 0.6647, 0.4914], ["Mg", "2a", 0, 0, 0], ["Ge", "4e", 0.359, 0.859, 0.0419], ["O", "2c", 0, 0.5, 0.84], ["O", "4e", 0.3615, 0.8615, 0.7318], ["O", "8f", 0.0788, 0.183, 0.8149]]}}, "notes_on_the_results": {"notes": ["Through its 8 O, Ba shares a face with 1 Ba, edges with 4 Ba and 3 Ge, and corners with 4 Mg and 3 Ge. Through its 4 O, Mg shares corners with 8 Ba and 4 Ge. Through its 4 O, Ge shares edges with 3 Ba, and corners with 3 Ba, 2 Mg and 1 Ge (Ge–O–Ge 137°).", "The relaxed crystal is itself among the listed phases, one from the Materials Project, and the Materials Project or the COD lists a sample in its space group.", "No moments survive from a start with parallel spins.", "The band gap is indirect, from a point near k = (0.33, 0.33, 0.5) to Γ. The least direct gap lies at Γ. Here k is in the reciprocal axes of the conventional cell."]}, "run_times": {"relaxation_and_ground_state": ["r²SCAN single point (24 atoms, 24 k-points, spin-polarised): 31 s on 4 vCPUs (Intel Xeon).", "r²SCAN single point (24 atoms, 175 k-points): 15 s on 16 vCPUs (Intel Xeon).", "r²SCAN relaxation (24 atoms, 24 k-points, 4 steps): 27 s on 4 vCPUs (Intel Xeon).", "r²SCAN single point with band energies (24 atoms, 24 k-points, bands at 25 k-points): 14 s on 16 vCPUs (AMD EPYC).", "r²SCAN single point with band energies (24 atoms, 24 k-points, bands at 12 k-points): 28 s on 4 vCPUs (AMD EPYC).", "Together these used 13 vCPU-minutes."]}}